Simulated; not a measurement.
{"material": "amorphous B₆₀H₃₄Si₆ at 1.976 g/cm³", "family": "covalent amorphous films", "design": {"base": "B", "second": "H", "second_percent": 34, "third": "Si", "third_percent": 6, "fourth": null, "fourth_percent": 0, "packing": 97}, "nominal_atomic_percent": {"B": 60.0, "H": 34.0, "Si": 6.0}, "method": "One cell of this glass, which learned potentials quenched from the melt and DFT then relaxed. One cell's values scatter about the glass's. Springs hindered gas molecules from forming while it was hot, and where there is Si they also hinder any O from bonding to C or H. The density is an input. So fast a quench leaves far more dangling bonds than a real film has, and the composition may really crystallise or unmix. VASP then calculated the cells in r²SCAN+rVV10 at one k-point, without spin. A cell counts as relaxed if no force is over 0.15 eV/Å. A learned potential proposes how the ions follow a strain or a field, and directions in which it slides are pinned. That can leave one cell's modulus a fifth too high. The moduli are Voigt's averages, an upper bound. Neighbours are counted within 0.4 Å of the sum of their covalent radii but not across four-membered rings, and their means are over the atoms other than hydrogen. The mean bond length averages each kind of bond's median, and leaves out bonds to hydrogen. The formation energy is from the elements' crystals and molecules, whose runs had their own cutoff and k-meshes, with no correction. The electrons' responses are plain r²SCAN's. The spectrum is of independent electrons on a finer mesh, with the empty bands raised by HSE06's shift. The index is at 633 nm, from ε∞ in a finite field, with that spectrum's dispersion. A defect's absorption can pull a cell's index below √ε∞.", "check_against_measurements": {"summary": "Against measurements on deposited films, at their measured densities, this method's mean error, and its root-mean-square error in a change, were: Young's modulus 15% high and 31% (9 cases, and 4 with no value); index 31% high and 76% (10 cases, and 7 with no value); dielectric constant κ 4% low and 23% (13 cases, and 1 with no value). Over amorphous materials of all sorts, they were 1% high and 2% for 50 bond lengths, and 1% high and 13% for 53 coordination numbers. The index did no better than predicting no change. No formation energy or thermal conductivity was compared.", "properties": {"Young's modulus": {"bar": "missed, with an error in a change of 31%, against a bar of 22% and 143% for predicting no change", "least_change_taken_as_resolved": "37%"}, "dielectric constant κ": {"bar": "missed, with an error in a change of 23%, against a bar of 15% and 40% for predicting no change", "least_change_taken_as_resolved": "27%"}, "mean bond length": {"bar": "missed, with an error in a change of 2.7% among films, against a bar of 2% and 22% for predicting no change", "least_change_taken_as_resolved": "4%"}, "mean coordination number": {"bar": "missed, with an error in a change of 13% (15% among films), against a bar of 10% and 69% for predicting no change", "least_change_taken_as_resolved": "17%"}}, "failed": {"refractive index": "an error in a change of 76%, against a bar of 3.5% and 18% for predicting no change"}}, "atoms_in_the_cell": {"B": 79, "H": 45, "Si": 8}, "density_g_per_cm3": 1.976, "youngs_modulus_gpa": 162.983, "mean_coordination": 5.954, "mean_bond_length_angstrom": 1.794, "formation_energy_ev_per_atom": 0.082, "pressure_gpa": 8.047, "bulk_modulus_gpa": 105.701, "shear_modulus_gpa": 65.559, "failures": [], "structure_from_the_learned_potential": {"cubic_cell_side_angstrom": 9.812, "positions_angstrom": {"B": [[5.014, 7.024, 7.412], [3.686, 5.222, 5.713], [5.981, 2.572, 9.024], [7.047, 1.534, 2.068], [2.002, 7.468, 0.4], [7.891, 5.71, 0.858], [4.978, 1.583, 0.203], [5.049, 3.08, 2.273], [6.763, 3.261, 1.977], [4.81, 8.918, 7.475], [0.369, 0.959, 1.879], [1.958, 0.907, 1.22], [1.75, 0.137, 4.267], [1.866, 0.096, 9.517], [8.084, 4.479, 9.506], [7.32, 5.0, 2.463], [4.156, 3.599, 5.873], [1.599, 9.754, 2.571], [6.633, 6.642, 8.111], [7.669, 7.054, 5.269], [8.502, 8.406, 1.395], [6.267, 6.204, 1.506], [9.651, 7.466, 2.295], [2.216, 5.534, 4.843], [0.05, 9.127, 2.073], [6.102, 0.545, 1.03], [4.134, 7.976, 6.163], [5.759, 0.364, 6.523], [6.516, 0.108, 5.008], [7.681, 1.049, 0.49], [6.38, 9.532, 7.958], [4.786, 6.427, 5.748], [9.07, 0.09, 0.628], [0.853, 6.483, 1.252], [5.157, 1.464, 2.06], [1.019, 2.495, 6.526], [5.828, 5.601, 3.215], [1.916, 3.197, 3.938], [0.122, 3.914, 6.123], [1.294, 8.39, 8.881], [2.337, 5.593, 6.683], [1.538, 7.967, 2.094], [1.47, 4.132, 7.262], [3.441, 4.24, 4.332], [5.517, 3.418, 0.658], [7.524, 9.749, 6.501], [6.678, 5.572, 9.4], [2.819, 2.656, 6.598], [6.352, 0.861, 9.136], [0.44, 2.78, 4.872], [6.43, 6.132, 6.351], [4.748, 7.727, 4.619], [0.503, 6.952, 9.443], [2.568, 9.069, 1.196], [5.871, 8.059, 8.568], [0.856, 5.425, 5.947], [7.685, 8.167, 8.13], [7.581, 1.985, 8.919], [4.591, 5.8, 1.938], [0.197, 9.706, 8.964], [8.276, 4.071, 1.334], [7.834, 8.841, 4.956], [6.284, 8.4, 4.108], [4.892, 9.33, 5.189], [3.305, 2.597, 4.83], [9.031, 6.896, 0.778], [6.034, 6.621, 4.568], [5.132, 5.179, 0.376], [7.919, 6.756, 7.041], [4.473, 4.476, 3.074], [4.101, 4.226, 1.384], [0.787, 4.479, 4.53], [7.385, 2.86, 0.488], [8.927, 8.269, 9.382], [1.841, 1.816, 5.131], [3.317, 4.328, 7.182], [8.477, 8.207, 6.401], [6.072, 3.909, 3.386], [0.573, 1.227, 0.174]], "H": [[5.455, 1.495, 6.647], [2.046, 8.607, 4.709], [0.049, 4.932, 3.636], [9.331, 3.678, 1.704], [9.005, 4.491, 8.776], [8.271, 0.834, 6.661], [5.731, 9.147, 1.207], [8.719, 5.948, 7.338], [9.301, 2.273, 4.352], [4.386, 0.598, 2.661], [2.982, 4.01, 1.053], [6.37, 3.393, 4.398], [8.693, 9.248, 4.243], [3.816, 6.689, 1.958], [0.644, 9.778, 4.681], [0.544, 6.133, 8.602], [2.181, 0.127, 6.73], [9.716, 1.834, 2.494], [9.714, 0.301, 7.904], [3.333, 1.84, 7.378], [6.603, 1.114, 4.401], [0.49, 1.773, 7.281], [7.021, 4.422, 8.792], [1.159, 5.398, 1.622], [3.014, 6.907, 0.071], [6.609, 4.863, 6.386], [5.276, 3.309, 6.059], [3.913, 7.644, 3.652], [1.872, 3.035, 2.773], [2.947, 7.948, 6.214], [2.344, 6.523, 7.411], [2.726, 1.834, 1.37], [8.37, 2.173, 8.073], [5.439, 7.982, 9.657], [9.382, 7.059, 3.381], [3.744, 8.965, 1.262], [2.509, 2.952, 9.183], [0.4, 2.32, 9.577], [1.695, 8.137, 7.723], [7.247, 2.68, 6.043], [5.619, 3.195, 8.077], [0.239, 6.414, 6.028], [1.125, 4.167, 8.395], [7.779, 1.169, 2.912], [9.657, 8.324, 6.406]], "Si": [[2.933, 9.418, 7.856], [3.166, 1.67, 9.354], [2.33, 7.265, 3.812], [8.021, 3.908, 5.821], [4.192, 5.556, 8.497], [3.694, 0.799, 4.249], [8.275, 5.486, 4.135], [6.686, 8.17, 2.109]]}}, "structure_relaxed_by_dft": {"cubic_cell_side_angstrom": 9.812, "positions_angstrom": {"B": [[5.01, 6.983, 7.412], [3.659, 5.229, 5.711], [5.954, 2.54, 9.018], [7.118, 1.543, 2.06], [2.065, 7.5, 0.332], [7.905, 5.704, 0.823], [4.994, 1.526, 0.208], [5.041, 3.074, 2.287], [6.746, 3.242, 1.977], [4.826, 9.004, 7.386], [0.395, 0.938, 1.886], [1.975, 0.897, 1.238], [1.815, 0.071, 4.295], [1.875, 9.78, 9.542], [8.085, 4.424, 9.491], [7.34, 5.029, 2.456], [4.142, 3.613, 5.881], [1.625, 9.719, 2.587], [6.621, 6.648, 8.099], [7.636, 7.129, 5.209], [8.523, 8.389, 1.453], [6.26, 6.211, 1.496], [9.722, 7.465, 2.315], [2.186, 5.556, 4.879], [0.017, 9.144, 2.159], [6.161, 0.509, 1.046], [4.123, 7.93, 6.195], [5.815, 0.446, 6.519], [6.449, 0.112, 4.968], [7.737, 1.035, 0.477], [6.418, 9.554, 7.929], [4.791, 6.417, 5.755], [9.085, 0.05, 0.62], [0.928, 6.509, 1.263], [5.231, 1.477, 2.053], [0.983, 2.473, 6.529], [5.836, 5.584, 3.205], [1.897, 3.212, 3.924], [0.102, 3.896, 6.149], [1.438, 8.342, 8.673], [2.313, 5.593, 6.724], [1.612, 7.9, 2.12], [1.473, 4.102, 7.263], [3.412, 4.256, 4.322], [5.519, 3.409, 0.677], [7.528, 0.024, 6.429], [6.69, 5.528, 9.383], [2.807, 2.65, 6.565], [6.373, 0.849, 9.151], [0.425, 2.788, 4.859], [6.42, 6.15, 6.344], [4.766, 7.761, 4.644], [0.542, 6.971, 9.438], [2.586, 9.043, 1.241], [5.859, 8.079, 8.519], [0.833, 5.432, 5.965], [7.656, 8.148, 8.168], [7.573, 2.027, 8.925], [4.597, 5.807, 1.936], [0.209, 9.594, 8.968], [8.317, 4.098, 1.353], [7.833, 8.931, 4.931], [6.374, 8.312, 4.117], [4.824, 9.339, 5.396], [3.304, 2.616, 4.791], [9.071, 6.888, 0.786], [6.02, 6.612, 4.569], [5.121, 5.18, 0.372], [7.911, 6.807, 7.027], [4.448, 4.48, 3.06], [4.083, 4.219, 1.368], [0.777, 4.492, 4.541], [7.475, 2.832, 0.554], [8.874, 8.261, 9.443], [1.835, 1.829, 5.154], [3.294, 4.33, 7.185], [8.455, 8.268, 6.38], [6.077, 3.91, 3.384], [0.586, 1.158, 0.177]], "H": [[5.493, 1.576, 6.609], [2.036, 8.66, 4.823], [0.058, 4.927, 3.628], [9.373, 3.746, 1.773], [9.005, 4.433, 8.756], [8.287, 0.916, 6.576], [5.752, 9.132, 1.249], [8.711, 5.981, 7.275], [9.285, 2.296, 4.323], [4.436, 0.59, 2.818], [2.967, 4.007, 1.012], [6.353, 3.367, 4.39], [8.682, 9.326, 4.178], [3.83, 6.718, 1.981], [0.674, 0.153, 4.656], [0.526, 6.123, 8.62], [2.178, 0.125, 6.751], [9.712, 1.797, 2.505], [9.684, 0.224, 7.93], [3.323, 1.825, 7.276], [6.406, 1.064, 4.268], [0.466, 1.736, 7.285], [7.003, 4.416, 8.753], [1.217, 5.418, 1.647], [3.092, 6.923, 0.048], [6.585, 4.883, 6.421], [5.266, 3.32, 6.044], [3.938, 7.75, 3.669], [1.83, 3.032, 2.759], [2.932, 7.9, 6.226], [2.344, 6.545, 7.439], [2.753, 1.795, 1.435], [8.357, 2.169, 8.064], [5.391, 8.023, 9.61], [9.519, 7.085, 3.445], [3.766, 8.968, 1.376], [2.526, 2.823, 9.117], [0.398, 2.246, 9.56], [1.14, 8.095, 7.543], [7.183, 2.787, 6.086], [5.524, 3.129, 8.077], [0.193, 6.414, 5.994], [1.14, 4.123, 8.403], [7.798, 1.16, 2.943], [9.637, 8.364, 6.343]], "Si": [[2.957, 9.413, 7.866], [3.194, 1.554, 9.362], [2.326, 7.274, 3.845], [8.0, 3.979, 5.826], [4.159, 5.558, 8.521], [3.716, 0.797, 4.302], [8.256, 5.543, 4.12], [6.707, 8.117, 2.106]]}}, "run_times": ["melt and quenches on learned NEPs in LAMMPS, and an anneal on PET-MAD-S 1.6, 6 runs (129 to 132 atoms): 6,360 to 11,001 s each on 4 vCPUs (AMD EPYC, Intel Xeon).", "r²SCAN+rVV10 relaxation in VASP, 6 runs (129 to 132 atoms): 444 to 941 s each on 16 vCPUs (AMD EPYC, Intel Xeon).", "r²SCAN response to a field in VASP, 4 runs (130 to 132 atoms): 635 to 1,255 s each on 16 vCPUs (AMD EPYC).", "r²SCAN+rVV10 force constants in VASP, 4 runs (130 to 132 atoms): 451 to 793 s each on 16 vCPUs (AMD EPYC, Intel Xeon).", "r²SCAN+rVV10 elastic constants in VASP, with no result: 749 s on 16 vCPUs (AMD EPYC).", "HSE06 levels in VASP, 4 runs (130 to 132 atoms): 36 to 74 s each on 16 vCPUs (AMD EPYC, Intel Xeon).", "r²SCAN optical spectrum in VASP, 4 runs (130 to 132 atoms): 183 to 390 s each on 16 vCPUs (AMD EPYC).", "r²SCAN+rVV10 elastic constants in VASP, 5 runs (129 to 132 atoms): 695 to 1,618 s each on 16 vCPUs (AMD EPYC)."]}